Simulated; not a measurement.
{"step": "SiFN(CH3)2* → SiN(CH3)2* + F*", "face": "MnP-type RhSi(011)", "about": "Part of a network of reactions for the thermal atomic layer deposition of RhSi on itself. The slab was cut from the crystal at rev-vdW-DF2's lattice (a = 5.570, b = 3.107, c = 6.393 Å), and is 7.0 Å thick, with its lowest 50% of atoms held and Si outermost. In rev-vdW-DF2 it had the lowest surface energy of 38 endings of 9 low-index faces that aren't polar, each in its smallest cell, at chemical potentials midway between those of the film's equilibria with its two neighbouring solids. In rev-vdW-DF2's tests of this slab with Cl, CO and an adatom, a finer k-mesh than the energies' moved an energy of adsorption by up to 0.02 eV (1.2%), and more held layers by 0.05 eV (3.8%), where the percentages are of those energies' mean size. The film is taken to be this form of the crystal, though it may grow in another, or be amorphous.", "method": "Plane-wave PAW DFT in our DFT code. rev-vdW-DF2 made the structures and vibrations, from starts that learned potentials proposed, and r²SCAN+rVV10, optB88-vdW and RPBE are single points on those structures. optB88-vdW is close kin to rev-vdW-DF2, so their agreement shows little, and RPBE has no dispersion, so it binds large fragments too weakly. A star marks what is adsorbed. Each fragment is alone in its cell on a clean face, where a film that grows is crowded and rough. Energies are electronic, with no zero-point energy unless they say so. The slab is Rh48Si48, with its lowest 48 atoms held, in a cell of 1.58 nm² by 25 Å, with a dipole correction. Its k-mesh is 2×2 shifted for structures and 2×2 shifted for energies, which are extrapolated from a Gaussian smearing of 0.2 eV. Each energy had a search for lower electronic states. rev-vdW-DF2's also tested for a magnet, and the other methods have spin only where it found one. Wavenumbers are with the slab held still, so by the reduced mass the stretch of a bond to one of its atoms is too low, by up to about half where that atom is much the lighter. Reactants and products are each at their lowest found, and apart, from runs that aren't among those timed here. Atoms count as bonded within 1.22 times the sum of their covalent radii plus 0.1 Å, and hollows of different stacking aren't told apart.", "search": "The learned potential PET-MAD began 18 scans and 40 guesses with the bonds half made, and refined the lowest, which it also tried at 24 other places. Another learned potential climbed from 32 copies of the lowest tops. DFT tried 3 of the lowest paths, and a lower one may exist. Moves between sites and conformers are taken to be faster than the step. One calculator jumped between all these structures, which is the likely cause of any warning on its trajectory's energy.", "known_errors": ["Against 15 barriers of small molecules on Ru, Rh, Ir and NiAl, derived from measurements (three are those of functionals that match molecular beams, one of them RPBE), the mean absolute error was 0.41 eV (46% of the mean size) in rev-vdW-DF2, 0.50 (55%) in r²SCAN+rVV10, 0.35 (39%) in optB88-vdW and 0.16 (18%) in RPBE. On average rev-vdW-DF2 put the 7 from the gas 0.56 eV (77%) too low, the 5 splittings on the surface 0.29 eV (31%) too low and the 3 recombinations 0.28 eV (22%) too high. In rev-vdW-DF2, 29 differences between them of over 0.2 eV (0.87 on average) were 58% off, and 86% had the right sign. So rev-vdW-DF2 missed our pass mark (0.2 eV and 25%, with differences under 50% off and 85% right in sign). RPBE met it. Trends between faces are barely tested. No measured case had a halogen, a precursor or a large ligand, or was on Mo or a silicide.", "A random 162 steps were searched again on PET-MAD alone, about three times as hard and from another seed. In rev-vdW-DF2 its top was over 0.1 eV lower (about 14% of a typical barrier) in 24, and that much higher in 11. Only 10 of the lower ones were converged saddles that lead to the products, and those were at most 0.5 eV lower.", "As a test of the program alone, VASP made r²SCAN+rVV10 single points on the same structures for 1099 steps of smaller fragments without spin. Its barriers differed from our DFT code's by a mean 0.004 eV (0.6% of their mean size), and by at most 0.03."], "outcome": "The top is a saddle that was converged on DFT's forces, with a negative curvature along its mode. DFT relaxations from its two sides gave the structures before and after it. Those could stop at 0.05 eV/Å, so either may be a shelf and no true minimum.", "top_above_the_reactants_eV": {"rev-vdW-DF2": 0.88, "r²SCAN+rVV10": 0.97, "optB88-vdW": 0.86, "RPBE": 0.67, "range": "0.30 eV, 36% of their mean size (0.11 eV without RPBE)"}, "reaction_energy_eV": {"rev-vdW-DF2": 0.4, "r²SCAN+rVV10": 0.52, "optB88-vdW": 0.36, "RPBE": 0.39, "range": "0.16 eV, 38% of their mean size (0.16 eV without RPBE)", "signs": "agree"}, "rates": {"about": "By transition-state theory, at kT/h over the highest in free energy of the top and the two sides, with no tunnelling, diffusion or count of equivalent paths. Where two fragments meet, a constant is per site, and is to be multiplied by both coverages. The adsorbate's atoms vibrate harmonically on a rigid slab, with imaginary modes and those under 50 cm⁻¹ raised to that, which understates the entropy of what is loosely bound.", "°C": [200, 300, 400], "forward": {"rev-vdW-DF2_zero_point_change_to_the_top_eV": -0.05, "rev-vdW-DF2_prefactor_over_the_top_at_300_°C_per_s": "4.9e+13", "log10_rate_constant_per_s": {"rev-vdW-DF2": [4.7, 6.3, 7.5], "r²SCAN+rVV10": [3.7, 5.5, 6.8], "optB88-vdW": [4.9, 6.5, 7.6], "RPBE": [7.0, 8.2, 9.1], "range": [3.3, 2.7, 2.3], "range_without_RPBE": [1.2, 1.0, 0.8]}}, "backward": {"rev-vdW-DF2_zero_point_change_to_the_top_eV": -0.01, "rev-vdW-DF2_prefactor_over_the_top_at_300_°C_per_s": "2.1e+13", "log10_rate_constant_per_s": {"rev-vdW-DF2": [8.2, 9.1, 9.8], "r²SCAN+rVV10": [8.5, 9.4, 10.0], "optB88-vdW": [8.0, 8.9, 9.6], "RPBE": [10.4, 10.9, 11.3], "range": [2.4, 2.0, 1.7], "range_without_RPBE": [0.5, 0.5, 0.4]}}}, "in_rev-vdW-DF2": {"apart": {"SiFN(CH3)2*": "N to 1 Si; Si to 2 Rh and 1 Si", "SiN(CH3)2*": "N to 1 Si; Si to 2 Rh and 1 Si", "F*": "F to 1 Si"}, "along_the_path": {"before": {"eV_against_the_top_on_the_structures_mesh": -0.3, "parting_Si10–F11_Å": 1.63, "bonded": "Si to 2 Rh"}, "top": {"eV_against_the_top_on_the_structures_mesh": 0.0, "parting_Si10–F11_Å": 2.06, "bonded": "Si to 2 Rh and 1 Si; F to 1 Si"}, "after": {"eV_against_the_top_on_the_structures_mesh": -0.22, "parting_Si10–F11_Å": 3.12, "bonded": "Si to 2 Rh; F to 1 Si"}}, "at_the_top": {"bonds_to_the_slab_Å": {"Si10–Rh(s)": [2.31, 2.32], "Si10–Si(s)": [2.92], "F11–Si(s)": [1.8]}, "own_bonds_Å": {"C1–N5": 1.46, "N5–C6": 1.46, "N5–Si10": 1.7, "Si10–F11": 2.06}, "bader_charge_e": 0.12, "bader_charges_e": {"C1": 0.34, "N5": -1.46, "C6": 0.34, "Si10": 1.71, "F11": -0.89}, "work_function_eV": {"clean": 4.84, "with_it": 4.31}, "d_band_centre_of_the_bonded_atoms_when_clean_eV": -2.06, "largest_move_of_a_slab_atom_Å": 0.2, "wavenumbers_cm-1": "103i 50 64 95 125 171 172 206 218 233 283 332 386 443 696 979 1051 1075 1124 1151 1277 1395 1420 1423 1434 1445 1467 2901 2906 2948 2955 3007 3026", "structure_Å": "C1 0.00 0.00 3.42; H2 -0.92 0.26 2.87; H3 0.65 0.89 3.45; H4 -0.28 -0.28 4.45; N5 0.68 -1.11 2.76; C6 1.87 -1.57 3.46; H7 2.60 -0.75 3.55; H8 2.35 -2.40 2.91; H9 1.62 -1.93 4.47; Si10 0.18 -1.71 1.25; F11 0.53 -3.67 1.75; Rh(s) 1.29 -1.99 -0.76; Rh(s) -1.33 -1.02 -0.35; Si(s) 1.02 -4.28 0.13"}}, "run_times": ["a search for a fragment's poses with the learned potential PET-MAD (107 atoms): 706 s on 16 vCPUs (AMD EPYC).", "a search for a step's saddles with the learned potential PET-MAD (107 atoms): 909 s on 16 vCPUs (AMD EPYC).", "rev-vdW-DF2 search for a saddle and its ends in our DFT code, with the learned potential PET-MAD choosing the steps, 2 runs (107 atoms): 649 to 1,297 s each on 16 vCPUs (AMD EPYC, Intel Xeon).", "rev-vdW-DF2 relaxation of a slab in our DFT code (96 atoms): 34 s on 16 vCPUs (AMD EPYC).", "rev-vdW-DF2 single point on a slab in our DFT code, with a search for lower electronic states, 3 runs (96 to 107 atoms): 30 to 276 s each on 16 vCPUs (AMD EPYC).", "r²SCAN+rVV10 single point on a slab in our DFT code, with a search for lower electronic states, 2 runs (96 to 107 atoms): 138 to 318 s each on 16 vCPUs (AMD EPYC, Intel Xeon).", "optB88-vdW single point on a slab in our DFT code, with a search for lower electronic states, 2 runs (96 to 107 atoms): 26 to 47 s each on 16 vCPUs (AMD EPYC).", "RPBE single point on a slab in our DFT code, with a search for lower electronic states, 2 runs (96 to 107 atoms): 19 to 45 s each on 16 vCPUs (AMD EPYC, Intel Xeon).", "searches for saddles and their ends with a learned potential, and not DFT (107 atoms): 10 s on one shared H100.", "rev-vdW-DF2 force constants of an adsorbate by finite differences in our DFT code, 2 runs (107 atoms): 632 to 818 s each on 16 vCPUs (AMD EPYC)."]}